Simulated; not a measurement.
{"formula": "Cs2USe3", "space_group": "C2/m", "property": "altermagnetism and spin splitting", "method": {"name": "r²SCAN+rVV10", "program": "dft", "known_error": "Its classing of a given order agreed with a second analysis for all 137 antiferromagnets in our tests, so it is as sure as the calculated order and structure."}, "notes": ["The values leave out spin–orbit coupling.", "The remaining notes are on the crystal's structure and ground state.", "A partly filled 5f shell has several states in r²SCAN, and a calculation can end in one that is up to 0.1 eV per atom above the lowest, with another gap and another ranking of the magnetic orders.", "The moments on uranium are the spins alone, without the orbital moment, which opposes the spin and is usually as large or larger. The real moments on uranium, and their order, may be quite different, or they may vanish.", "r²SCAN puts the filled 5f levels of uranium too high and the empty ones too low, so the real gap may be much wider than r²SCAN's.", "r²SCAN+rVV10 can choose the wrong magnetic order, or give one to a crystal that really has none."], "structure": {"cell": {"a": 7.761, "b": 13.379, "c": 8.752, "beta": 107.41}, "sites": [["Cs", "2a", 0, 0, 0], ["Cs", "2d", 0, 0.5, 0.5], ["Cs", "4g", 0, 0.3531, 0], ["U", "4h", 0, 0.1681, 0.5], ["Se", "4i", 0.1723, 0, 0.6898], ["Se", "8j", 0.2342, 0.1975, 0.3016]], "relaxed_in": "r²SCAN+rVV10", "starting_structure": "a guess, made by putting other elements into another crystal's structure, and relaxing or resizing it with learned potentials"}, "values": {"is_altermagnet": false, "largest_spin_moment_within_a_sphere_μB": 2.01}, "ground_state": {"method": "r²SCAN+rVV10", "program": "dft", "energy_above_hull_meV_per_atom": 0, "magnetic_order": "antiferromagnetic"}, "notes_on_the_results": {"notes": ["In the calculated order, spins are opposed in all of the U–U pairs at 4.46 Å and in all at 4.50 Å. The real crystal's pattern can be another.", "It isn't an altermagnet, since an inversion takes one spin's atoms to the other's, which makes the two spins' bands the same at every k-point. None of the orders that were searched is one."]}}